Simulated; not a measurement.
{"step": "HfF3* → HfF2* + F*", "face": "HfSi(210)", "about": "Part of a network of reactions for the thermal atomic layer deposition of HfSi on itself. The slab was cut from the crystal at rev-vdW-DF2's lattice (a = 6.878, b = 3.778, c = 5.234 Å), and is 6.0 Å thick, with its lowest 42% of atoms held and Si outermost. In rev-vdW-DF2 it had the lowest surface energy of 39 endings of 9 low-index faces that aren't polar, each in its smallest cell, at chemical potentials midway between those of the film's equilibria with its two neighbouring solids. In rev-vdW-DF2's tests of this slab with Cl, CO and an adatom, a finer k-mesh than the energies' moved an energy of adsorption by up to 0.004 eV (0.2%), a wider cell (where the site was the same) by 0.009 eV (0.5%), and more held layers by 0.07 eV (4.1%), where the percentages are of those energies' mean size.", "method": "Plane-wave PAW DFT in our DFT code. rev-vdW-DF2 made the structures and vibrations, from starts that learned potentials proposed, and r²SCAN+rVV10, optB88-vdW and RPBE are single points on those structures. optB88-vdW is close kin to rev-vdW-DF2, so their agreement shows little, and RPBE has no dispersion, so it binds large fragments too weakly. A star marks what is adsorbed. Each fragment is alone in its cell on a clean face, where a film that grows is crowded and rough. Energies are electronic, with no zero-point energy unless they say so. The slab is Hf24Si24, with its lowest 20 atoms held, in a cell of 1.07 nm² by 22.5 Å, with a dipole correction. Its k-mesh is 2×2 shifted for structures and 3×3 for energies, which are extrapolated from a Gaussian smearing of 0.2 eV. Each energy had a search for lower electronic states. rev-vdW-DF2's also tested for a magnet, and the other methods have spin only where it found one. Wavenumbers are with the slab held still, so by the reduced mass the stretch of a bond to one of its atoms is too low, by up to about half where that atom is much the lighter. Reactants and products are each at their lowest found, and apart, from runs that aren't among those timed here. Atoms count as bonded within 1.22 times the sum of their covalent radii plus 0.1 Å, and hollows of different stacking aren't told apart.", "search": "The learned potential PET-MAD began 18 scans and 40 guesses with the bonds half made, and refined the lowest, which it also tried at 24 other places. Another learned potential climbed from 32 copies of the lowest tops. DFT tried 4 of the lowest paths, and a lower one may exist. Moves between sites and conformers are taken to be faster than the step. One calculator jumped between all these structures, which is the likely cause of any warning on its trajectory's energy.", "known_errors": ["Against 15 barriers of small molecules on Ru, Rh, Ir and NiAl, derived from measurements (three are those of functionals that match molecular beams, one of them RPBE), the mean absolute error was 0.41 eV (46% of the mean size) in rev-vdW-DF2, 0.50 (55%) in r²SCAN+rVV10, 0.35 (39%) in optB88-vdW and 0.16 (18%) in RPBE. On average rev-vdW-DF2 put the 7 from the gas 0.56 eV (77%) too low, the 5 splittings on the surface 0.29 eV (31%) too low and the 3 recombinations 0.28 eV (22%) too high. In rev-vdW-DF2, 29 differences between them of over 0.2 eV (0.87 on average) were 58% off, and 86% had the right sign. So rev-vdW-DF2 missed our pass mark (0.2 eV and 25%, with differences under 50% off and 85% right in sign). RPBE met it. Trends between faces are barely tested. No measured case had a halogen, a precursor or a large ligand, or was on Mo or a silicide.", "In all 26 whole reactions that were checked against tabulated enthalpies (of metal halides, carbonyls and RuO₄), all four methods put the way from the gaseous precursor to the film too far uphill, by a mean 1.6 to 1.9 eV a molecule (47% to 57% of the mean size). Their spread doesn't show this error, and how it's shared among the steps is unknown.", "A random 162 steps were searched again on PET-MAD alone, about three times as hard and from another seed. In rev-vdW-DF2 its top was over 0.1 eV lower (about 14% of a typical barrier) in 24, and that much higher in 11. Only 10 of the lower ones were converged saddles that lead to the products, and those were at most 0.5 eV lower.", "As a test of the program alone, VASP made r²SCAN+rVV10 single points on the same structures for 1099 steps of smaller fragments without spin. Its barriers differed from our DFT code's by a mean 0.004 eV (0.6% of their mean size), and by at most 0.03."], "outcome": "The top is a saddle that was converged on DFT's forces, with a negative curvature along its mode. DFT relaxations from its two sides gave the structures before and after it. Those could stop at 0.05 eV/Å, so either may be a shelf and no true minimum.", "top_above_the_reactants_eV": {"rev-vdW-DF2": 1.2, "r²SCAN+rVV10": 1.37, "optB88-vdW": 1.14, "RPBE": 1.15, "range": "0.23 eV, 19% of their mean size (0.23 eV without RPBE)"}, "reaction_energy_eV": {"rev-vdW-DF2": 0.71, "r²SCAN+rVV10": 0.85, "optB88-vdW": 0.7, "RPBE": 0.82, "range": "0.15 eV, 19% of their mean size (0.15 eV without RPBE)", "signs": "agree"}, "rates": {"about": "By transition-state theory, at kT/h over the highest in free energy of the top and the two sides, with no tunnelling, diffusion or count of equivalent paths. Where two fragments meet, a constant is per site, and is to be multiplied by both coverages. The adsorbate's atoms vibrate harmonically on a rigid slab, with imaginary modes and those under 50 cm⁻¹ raised to that, which understates the entropy of what is loosely bound.", "°C": [200, 300, 400], "forward": {"rev-vdW-DF2_zero_point_change_to_the_top_eV": -0.01, "rev-vdW-DF2_prefactor_over_the_top_at_300_°C_per_s": "4.3e+12", "log10_rate_constant_per_s": {"rev-vdW-DF2": [0.0, 2.2, 3.8], "r²SCAN+rVV10": [-1.8, 0.7, 2.5], "optB88-vdW": [0.6, 2.7, 4.2], "RPBE": [0.5, 2.7, 4.2], "range": [2.4, 2.0, 1.7], "range_without_RPBE": [2.4, 2.0, 1.7]}}, "backward": {"rev-vdW-DF2_zero_point_change_to_the_top_eV": -0.01, "rev-vdW-DF2_prefactor_over_the_top_at_300_°C_per_s": "6.9e+12", "log10_rate_constant_per_s": {"rev-vdW-DF2": [7.7, 8.6, 9.3], "r²SCAN+rVV10": [7.4, 8.4, 9.1], "optB88-vdW": [8.2, 9.1, 9.6], "RPBE": [9.5, 10.1, 10.5], "range": [2.1, 1.7, 1.4], "range_without_RPBE": [0.8, 0.7, 0.5]}}}, "in_rev-vdW-DF2": {"apart": {"HfF3*": "Hf to 3 Hf and 2 Si; F to 1 Hf (×2)", "HfF2*": "Hf to 3 Hf and 2 Si; F to 1 Hf (×2)", "F*": "F to 1 Hf"}, "along_the_path": {"before": {"eV_against_the_top_on_the_structures_mesh": -0.12, "parting_Hf1–F2_Å": 2.16, "bonded": "Hf to 3 Hf and 1 Si; F to 1 Hf (×2)"}, "top": {"eV_against_the_top_on_the_structures_mesh": 0.0, "parting_Hf1–F2_Å": 2.77, "bonded": "Hf to 2 Hf and 2 Si; F to 1 Hf (×2)"}, "after": {"eV_against_the_top_on_the_structures_mesh": -0.47, "parting_Hf1–F2_Å": 4.87, "bonded": "Hf to 3 Hf and 2 Si; F to 1 Hf (×2)"}}, "at_the_top": {"bonds_to_the_slab_Å": {"Hf1–Si(s)": [2.8, 3.18], "Hf1–Hf(s)": [2.85, 3.49], "F2–Hf(s)": [1.99], "F3–Hf(s)": [2.27]}, "own_bonds_Å": {"Hf1–F3": 2.04, "Hf1–F4": 1.9}, "bader_charge_e": -0.48, "bader_charges_e": {"Hf1": 1.72, "F2": -0.75, "F3": -0.77, "F4": -0.68}, "work_function_eV": {"clean": 4.4, "with_it": 4.71}, "d_band_centre_of_the_bonded_atoms_when_clean_eV": 1.4, "largest_move_of_a_slab_atom_Å": 0.37, "wavenumbers_cm-1": "64i 57 74 94 123 127 144 159 256 423 466 617", "structure_Å": "Hf1 0.00 0.00 1.73; F2 -2.75 0.31 1.82; F3 2.04 -0.09 1.85; F4 -0.62 -1.33 2.93; Si(s) 1.19 1.40 -0.87; Hf(s) -0.36 -0.87 -0.96; Hf(s) 2.85 -0.58 -0.21; Si(s) -1.02 1.95 -0.01; Hf(s) -3.32 0.49 -0.08"}}, "run_times": ["a search for a fragment's poses with the learned potential PET-MAD (52 atoms): 439 s on 16 vCPUs (Intel Xeon).", "a search for a step's saddles with the learned potential PET-MAD (52 atoms): 684 s on 16 vCPUs (Intel Xeon).", "rev-vdW-DF2 search for a saddle and its ends in our DFT code, with the learned potential PET-MAD choosing the steps, 2 runs (52 atoms): 713 to 827 s each on 16 vCPUs (Intel Xeon).", "rev-vdW-DF2 relaxation of a slab in our DFT code (48 atoms): 69 s on 16 vCPUs (Intel Xeon).", "rev-vdW-DF2 single point on a slab in our DFT code, with a search for lower electronic states, 3 runs (48 to 52 atoms): 25 to 558 s each on 16 vCPUs (Intel Xeon).", "r²SCAN+rVV10 single point on a slab in our DFT code, with a search for lower electronic states, 2 runs (48 to 52 atoms): 90 to 208 s each on 16 vCPUs (AMD EPYC, Intel Xeon).", "optB88-vdW single point on a slab in our DFT code, with a search for lower electronic states, 2 runs (48 to 52 atoms): 50 s each on 16 vCPUs (AMD EPYC).", "RPBE single point on a slab in our DFT code, with a search for lower electronic states, 2 runs (48 to 52 atoms): 24 to 25 s each on 16 vCPUs (AMD EPYC).", "searches for saddles and their ends with a learned potential, and not DFT (52 atoms): 6 s on one shared H100.", "rev-vdW-DF2 force constants of an adsorbate by finite differences in our DFT code (52 atoms): 460 s on 16 vCPUs (Intel Xeon)."]}